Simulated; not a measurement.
{"formula": "Ti6CO2", "space_group": "P-31m", "property": "relaxed structure and formation energy", "method": {"name": "r²SCAN", "program": "dft", "known_error": "On compounds other than oxides and halides in our tests, it missed measured formation enthalpies by 0.06 eV per atom and volumes by 1.6% on average. Its competing phases and elements may have used any of our builds. Put on one zero, their energies agreed within 0.13 meV per atom in nine of ten, but about one magnetic run in fifty ended in another state."}, "notes": ["A learned potential took the relaxation's first steps, and DFT finished it. No distortion of lower symmetry was looked for, except any that an order of spins or orbitals brings, so the crystal may be unstable against one.", "The hull is built from a list of measured and predicted phases of these elements, in the same method. Most of those were relaxed by a learned potential and then loosely by DFT, which in a few left the potential's cell as it was.", "In our tests the cohesive energies of 22 transition metals missed by 0.4 eV per atom on average, and a compound carries its elements' errors in proportion.", "The states at the Fermi level are averaged over about 0.1 eV.", "The formation energy is relative to ω-Ti (lower in r²SCAN than its usual form), graphite and O₂ molecules."], "structure": {"cell": {"a": 5.185, "c": 4.782}, "sites": [["Ti", "6k", 0.3338, 0, 0.2456], ["C", "1a", 0, 0, 0], ["O", "2d", "1/3", "2/3", 0.5]], "relaxed_in": "r²SCAN", "before_relaxation": {"source": "a calculated one, made by putting other elements into a structure from the Materials Project or the Crystallography Open Database and relaxing it with the learned potential PET-OMat", "space_group": "P-31m", "cell": {"a": 5.18, "c": 4.842}, "sites": [["Ti", "6k", 0.3315, 0, 0.2461], ["C", "1a", 0, 0, 0], ["O", "2d", "1/3", "2/3", 0.5]]}}, "values": {"formation_energy_eV_per_atom": -1.54, "energy_above_hull_meV_per_atom": 53, "cohesive_energy_eV_per_atom": 6.14, "band_gap_eV": 0.0, "states_at_fermi_level_per_eV_per_atom": 0.78, "unenhanced_sommerfeld_coefficient_mJ_per_K2_per_mol_of_atoms": 1.84, "density_g_per_cm3": 4.94, "volume_Å3_per_atom": 12.37, "magnetic_order": "none", "dimensions_of_bonding": 3, "is_polar": false, "nearest_neighbours_Å": {"Ti–C": 2.09, "Ti–O": 2.11}, "neighbours": {"Ti": "1 C at 2.09 Å, 2 O at 2.11 Å and 12 Ti at 2.91 to 3.00 Å", "C": "6 Ti at 2.09 Å [CTi₆ octahedron]", "O": "6 Ti at 2.11 Å [OTi₆ octahedron]"}, "lowest_mixture_of_other_formulas": [{"formula": "Ti3O", "space_group": "Cmmm", "share_of_atoms": 0.593, "formation_energy_eV_per_atom": -1.531, "structure_is_from": "our own calculations"}, {"formula": "Ti6C3O2", "space_group": "C2/m", "share_of_atoms": 0.407, "formation_energy_eV_per_atom": -1.682, "structure_is_from": "Alexandria"}], "energy_above_that_mixture_meV_per_atom": 53}, "notes_on_the_results": {"notes": ["Through its 1 C and 2 O, Ti shares an edge with 1 Ti, and corners with 13 Ti (Ti–C/O–Ti 88 to 180°).", "Another structure of this formula, one from Alexandria in space group Pnnm, lies 23 meV per atom below the crystal. That structure has a formation energy of −1.563 eV per atom and 12.4 Å³ per atom, and is listed with 18 atoms in its primitive cell. On its own mesh of k-points, that structure's gap is zero in r²SCAN.", "The Ti₃O in the mixture lies 6 meV per atom below a measured form, which is in space group P-31c (COD 1529954).", "No lower state came from starting with parallel or opposed spins. The first, coarse run had moments, which died in the relaxation."]}, "run_times": {"relaxation_and_ground_state": ["The learned potential PET-MAD, first guess at the structure, which DFT may not use (9 atoms): 11 s on 4 vCPUs (Intel Xeon).", "r²SCAN single point, 8 runs (9 atoms): from 7 s (96 k-points, spin-polarised) to 18 s (324 k-points, spin-polarised, light settings) on 4 vCPUs (AMD EPYC), summing to 93 s.", "r²SCAN single point, 4 runs (spin-polarised, light settings): from 9 s (18 atoms, 196 k-points) to 17 s (9 atoms, 324 k-points) on 16 vCPUs (AMD EPYC), summing to 54 s.", "r²SCAN relaxation (9 atoms, 392 k-points, spin-polarised, 5 steps): 13 s on 16 vCPUs (AMD EPYC).", "r²SCAN single point with band energies (9 atoms, 8×8×8 k-mesh, bands at 266 k-points): 9 s on 16 vCPUs (AMD EPYC).", "Together these used 27 vCPU-minutes."]}}